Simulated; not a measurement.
{"formula": "La4IrTe3", "space_group": "Cmmm", "property": "Bader charges", "method": {"name": "r²SCAN+rVV10, with Bader's analysis of the density", "program": "our DFT code", "known_error": "In our tests on over 100 crystals, our DFT code's and VASP's mean charges of an element differed by 0.01 e in the median, and by about 0.3 e at most, in perchlorates, where our DFT code's match a calculation with all the electrons."}, "notes": ["Sites are numbered by element in the order of the structure's list, and are given only where an element's atoms differ by 0.05 e or more.", "A Bader charge is not an oxidation state: in a salt it's usually smaller, and in an alloy it also counts how the atoms share the space.", "Our own script averages the atoms' charges, and gives any maximum of the density on a bond between two like atoms of a non-metal or metalloid to those atoms.", "Electrons between the atoms, as in an electride, count as an atom's unless the density has a maximum there.", "The values leave out spin–orbit coupling."], "caution": "The crystal's structure or ground state is in some doubt; see the notes after the results.", "values": {"mean_charges_e": {"La": 1.53, "Ir": -2.13, "Te": -1.33}, "charges_of_unlike_sites_e": {"La1": 1.49, "La2": 1.57, "Te1": -1.28, "Te2": -1.35}, "mean_basin_volumes_Å3": {"La": 23.8, "Ir": 36.8, "Te": 42.5}}, "structure": {"cell": {"a": 9.236, "b": 12.893, "c": 4.361}, "sites": [["La", "4g", 0.2928, 0, 0], ["La", "4j", 0, 0.261, 0.5], ["Ir", "2c", 0.5, 0, 0.5], ["Te", "2d", 0, 0, 0.5], ["Te", "4e", 0.25, 0.25, 0]], "relaxed_in": "r²SCAN+rVV10", "starting_structure": "a calculated one from the Alexandria database"}, "ground_state": {"method": "r²SCAN+rVV10", "program": "our DFT code", "energy_above_hull_meV_per_atom": 35, "magnetic_order": "none"}, "notes_on_the_results": {"notes": ["The remaining notes are on the crystal's structure and ground state.", "Another structure of this formula, one built by analogy with a form of La₄GaTe₃, in space group P2/c, lies 28 meV per atom below the crystal."]}, "run_times": {"this_property": ["Our DFT code, r²SCAN+rVV10 single point with Bader charges (8 atoms, 336 k-points): 53 s on 4 vCPUs (AMD EPYC)."]}}